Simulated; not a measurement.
{"formula": "K5NaCl6", "space_group": "C2/m", "property": "orbital make-up of the electronic states", "method": {"name": "r²SCAN+rVV10, with Löwdin's projections of the states", "program": "our DFT code", "known_error": "In our tests on 61 crystals, our DFT code and VASP agreed within 0.05 eV on a centre and 1 point on a share nine times in ten, but another choice of orbitals often changes a share by 10 to 60% of itself, and typically moves a centre by 0.1 eV, or by 0.3 for an early metal's d and 0.7 for a metal's p."}, "notes": ["Our DFT code projects the states on free atoms' orbitals, made orthogonal by Löwdin's method, and our own script averages over energy, so counts and shares are approximate.", "A shell's centre is the mean energy of the middle 80% of its filled states, over all its element's atoms, and its marks are the means around their 10% and 90% points. Its count includes its share of the bonds, so a formally empty shell has one too.", "Energies are from the valence-band top, and states are counted down to −17 eV. A shell may have gaps between its marks, so its centre is a mean and needn't be a level. Weight in a distant band can pull a mark far out, and the centre too.", "The shares of the highest filled and the lowest empty state are means over any states that are degenerate with them. Those within 0.3 eV can differ, since a flatter band nearby can outweigh that state.", "The remaining notes are on the crystal's structure and ground state.", "The gap of a halide in r²SCAN+rVV10 is typically 25 to 35% too narrow, by our tests."], "caution": "Some of these results are doubtful; see the notes after them.", "structure": {"cell": {"a": 7.516, "b": 13.01, "c": 7.505, "beta": 109.55}, "sites": [["K", "2a", 0, 0, 0], ["K", "4g", 0, 0.3302, 0], ["K", "4h", 0, 0.166, 0.5], ["Na", "2d", 0, 0.5, 0.5], ["Cl", "4i", 0.2644, 0, 0.7402], ["Cl", "8j", 0.2383, 0.3415, 0.7399]], "relaxed_in": "r²SCAN+rVV10", "starting_structure": "a calculated one from the Alexandria database"}, "values": {"filled_shells": {"K 3p": {"electrons_per_atom": 6.0, "centre_eV": -10.81, "lower_mark_eV": -10.9, "upper_mark_eV": -10.6}, "Cl 3p": {"electrons_per_atom": 5.8, "centre_eV": -0.5, "lower_mark_eV": -1.0, "upper_mark_eV": -0.2}}, "shares_within_0.3_eV_of_the_valence_band_top_percent": {"Cl 3p": 99, "the rest": 1}, "shares_within_0.3_eV_of_the_conduction_band_bottom_percent": {"Cl 3p": 2, "the rest": 98}, "shares_of_the_highest_filled_state_percent": {"Cl 3p": 99, "the rest": 1}, "shares_of_the_lowest_empty_state_percent": {"the rest": 100}}, "ground_state": {"method": "r²SCAN+rVV10", "program": "our DFT code", "energy_above_hull_meV_per_atom": 14, "magnetic_order": "none"}, "notes_on_the_results": {"notes": ["The highest energy at which K 3p holds most of the states is −10.55 eV, and the next band begins 9.25 eV above that.", "The rest of the states lies in shells that aren't named, such as most elements' outer s, or in no orbital, as between the atoms. At the conduction-band bottom it is so large that the named shells are a poor description. Most metals' empty p shells aren't projected on, so their neighbours' counts and shares take in part of that weight."]}, "run_times": {"this_property": ["Our DFT code, r²SCAN+rVV10 single point with density of states (12 atoms, 4×4×4 k-mesh, 648-point k-mesh for the density of states): 56 s on 16 vCPUs (Intel Xeon)."]}}